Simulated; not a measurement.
{"material": "amorphous Sc₂O₃", "defect": "Al in place of Sc", "method": "These results are calculated by density functional theory, in the hybrid HSE06 unless a key names another functional. The film is modelled by 6 periodic cells, with no surface, which were chosen from 11 for a low energy and a wide gap. First the learned potential PET-MAD-S 1.6 quenched them from the melt at about 300 K/ps, with springs to keep hot anions from pairing. r²SCAN then aged each by keeping whichever of over 100 local disturbances lowered it, and r²SCAN+rVV10 relaxed it to zero stress. Plain r²SCAN then relaxed its atoms once more. Each site is a random Sc atom of a cell. The film only relaxes about the defect, and isn't melted or annealed with it, so an impurity that was there during growth may be bonded otherwise. Our plane-wave PAW DFT code relaxed each charge at fixed volume and spin, first in r²SCAN (500 eV) from distorted starts and from the neighbouring charges' structures, and then in HSE06 (450 eV) from the best of those, at Γ. Spin–orbit coupling and zero-point motion are left out. Charged cells have Kumagai and Oba's correction, and vertical levels that of Gake et al., both in our own code, with the film's dielectric constants from perturbation theory in r²SCAN, at Γ in one to three of its cells.", "known_error": "In our tests, mostly on vacancies, H and main-group guests in oxides and nitrides, a site's thermodynamic level in HSE06 moved by 0.05 eV in VASP at the same structures (root mean square), by 0.2 in a cell four times as large, and by 0.2 with 60% more starts, which moved a mean of six sites by 0.1. Most hardly moved, and a few by 1 eV or more. Those starts moved HSE06's vertical levels by 0.4 eV, and formation energies in both HSE06 and r²SCAN by 0.2, apart from two sites in Si₃N₄. Where we compared them, HSE06's gaps of such cells lay from about 1.5 eV under measured ones (SiO₂ and AlN) to about 1 over (Nb₂O₅), so whether a level near an edge is in a real film's gap isn't settled.", "check_against_measurements": "In HSE06, eleven vertical levels in amorphous oxides were 0.9 eV from measured absorption, photoemission and detrapping energies (root mean square), which misses our bar of 0.6, though an absorption also has the attraction that these leave out. The error in a change was 1.2 eV, against 2.1 for predicting none. HSE06's thermodynamic levels in two silicate glasses failed against redox potentials in melts: under 80% of pairs were in order, and changes were worse than predicting none. A melt compensates each charge and these cells don't, and the errors follow the defect's charge, by about 1 eV for each unit.", "definitions": "A level is the Fermi level at which two relaxed charges are equal in energy, whatever barrier lies between them. A vertical level keeps the atoms of its first charge, and has no attraction between electron and hole. Each method's edges are its own highest filled and lowest empty levels of the same cell with nothing added. They can be tail states, and they and the film's own traps can lie on the miscoordinated atoms that a fast quench leaves. U is the level at which a charge gains an electron less that at which it loses one. It is given only at sites where every carrier is on or beside the defect, and the spin on the Al changes in both steps with no bond between anions made or broken, so its mean needn't be the difference of the mean levels. A carrier counts as spread if under about half of it lies in a sphere of 15 atoms' volume. So small a cell can't hold a shallow, hydrogen-like state. A state with no unpaired electron is spin-restricted. Each method has its own state of each charge, which is the lowest that it found, except that one with a spread carrier has to be 0.7 eV lower to count, and one with a carrier trapped elsewhere 0.5 eV. Charges that weren't tried can be lower, as the film itself can trap further carriers. A bond is any contact within 0.45 Å of the covalent radii's sum that no third atom bridges at over 80°. Formation energies have the Fermi level at the method's own valence edge, and exchange atoms with fcc Al and hcp Sc. They leave out what the glass itself gained, where undoing the defect shows a gain. If the Al held all the change, its formal valence would be the charge plus 3. An atom's spin or share is that in its Voronoi cell.", "charges_tried": ["+1", "0", "−1"], "site": "2 of 6", "place_angstrom": [2.83, 5.45, 4.86], "bonds_of_the_Sc_that_was_there_in_r2scan": "O at 2.02, O at 2.04, O at 2.12, O at 2.17, O at 2.19, O at 2.26, O at 2.70 Å", "the_host_cells_atoms_by_number_of_bonds_in_r2scan": {"O": {"3": 11, "4": 45, "5": 7}, "Sc": {"5": 8, "6": 30, "7": 4}}, "structure_before_relaxing_made_from_the_r2scan_host": {"lattice_angstrom": [[10.679, -0.24, -0.028], [-0.235, 10.701, 0.098], [-0.025, 0.101, 10.913]], "positions_angstrom": {"O1": [5.92, 8.95, 7.25], "O2": [6.5, 0.96, 1.56], "O3": [4.73, 3.15, 10.09], "O4": [3.81, 9.25, 5.46], "O5": [9.81, 4.94, 9.51], "O6": [1.84, 2.61, 9.66], "O7": [7.62, 6.35, 4.8], "O8": [2.94, 4.02, 7.15], "O9": [4.9, 6.62, 2.49], "O10": [10.43, 7.69, 9.77], "O11": [0.27, 3.4, 7.5], "O12": [9.78, 7.19, 1.46], "O13": [8.66, 9.43, 6.65], "O14": [5.4, 3.87, 2.18], "O15": [4.37, 1.11, 4.86], "O16": [0.79, 4.89, 5.34], "O17": [3.0, 8.47, 8.51], "O18": [10.64, 4.6, 1.45], "O19": [6.37, 9.04, 4.39], "O20": [2.04, 5.55, 9.33], "O21": [6.69, 1.15, 6.98], "O22": [1.56, 1.5, 5.84], "O23": [7.28, 8.79, 1.49], "O24": [6.85, 0.42, 9.81], "O25": [7.48, 5.99, 2.14], "O26": [5.34, 8.42, 10.46], "O27": [2.29, 5.14, 2.94], "O28": [6.1, 3.7, 5.0], "O29": [8.24, 4.05, 6.85], "O30": [1.29, 0.36, 8.32], "O31": [7.5, 6.68, 7.44], "O32": [1.8, 9.59, 10.68], "O33": [0.9, 9.57, 5.97], "O34": [9.41, 0.89, 8.47], "O35": [2.54, 3.85, 0.85], "O36": [9.06, 3.63, 4.31], "O37": [9.48, 1.37, 5.72], "O38": [9.7, -0.19, 11.23], "O39": [3.92, 1.31, 7.78], "O40": [8.08, 3.59, 1.12], "O41": [8.03, 8.69, 9.21], "O42": [1.45, 1.08, 0.92], "O43": [2.27, 7.43, 3.95], "O44": [7.36, 2.96, 9.67], "O45": [1.53, 10.26, 3.21], "O46": [9.19, 9.48, 3.32], "O47": [4.82, 6.32, 5.17], "O48": [4.97, 6.29, 7.97], "O49": [2.33, 6.69, 6.5], "O50": [10.19, 6.74, 4.07], "O51": [10.32, 6.41, 6.93], "O52": [7.57, 6.5, 10.36], "O53": [10.01, 2.49, 10.49], "O54": [8.98, 1.26, 2.2], "O55": [6.88, 1.05, 4.25], "O56": [2.14, 6.92, 0.93], "O57": [3.67, 1.61, 2.14], "O58": [4.33, 9.41, 2.17], "O59": [0.57, 2.4, 3.29], "O60": [5.45, 3.69, 7.64], "O61": [4.99, 5.65, 10.79], "O62": [4.11, 0.42, 10.58], "O63": [3.42, 3.53, 4.47], "Sc64": [9.56, 3.13, 2.46], "Sc65": [4.39, 2.8, 6.05], "Sc66": [9.19, 6.71, 8.6], "Sc67": [9.34, 5.32, 5.41], "Sc68": [2.61, 10.26, 1.5], "Sc69": [2.02, 2.23, 7.72], "Sc70": [4.03, 4.77, 8.87], "Sc71": [5.4, 2.01, 3.08], "Sc72": [3.97, 7.75, 6.91], "Sc73": [6.36, 5.16, 6.64], "Sc74": [5.76, 1.93, 8.77], "Sc75": [3.26, 2.12, 0.15], "Sc76": [9.01, 8.55, 0.05], "Sc77": [5.55, 10.08, 0.5], "Sc78": [1.72, 7.7, 9.99], "Sc79": [8.94, 5.42, 0.62], "Sc80": [-0.39, 10.89, 6.84], "Sc81": [1.17, 5.24, 7.44], "Sc82": [2.37, 3.09, 2.8], "Sc83": [7.77, 2.39, 5.55], "Sc84": [7.61, 10.4, 8.22], "Sc85": [6.18, 7.11, 0.94], "Sc86": [0.82, 4.22, 10.56], "Sc87": [7.37, 8.13, 5.98], "Sc88": [0.87, 7.71, 5.48], "Sc89": [8.61, 7.55, 3.05], "Sc90": [3.53, 5.56, 1.33], "Sc91": [5.51, 10.53, 5.68], "Sc92": [6.29, 7.58, 8.94], "Sc93": [2.85, 10.33, 9.07], "Sc94": [9.14, 3.12, 8.57], "Sc95": [0.04, 0.42, 2.34], "Sc96": [6.23, 3.95, 0.29], "Sc97": [0.89, 6.57, 2.48], "Sc98": [4.29, 8.16, 3.73], "Sc99": [7.44, 10.43, 3.02], "Sc100": [6.1, 5.31, 3.58], "Sc101": [2.54, -0.04, 4.89], "Sc102": [0.22, 2.91, 5.29], "Sc103": [8.21, 1.5, 0.21], "Sc104": [0.36, 1.0, 10.06], "Al105": [2.83, 5.45, 4.86]}}, "gap_in_hse06_ev": 5.66, "gap_in_r2scan_ev": 4.41, "levels": [{"charges": "+1/0", "above_valence_edge_in_hse06_ev": 1.19, "below_conduction_edge_in_hse06_ev": 4.47, "above_valence_edge_in_r2scan_ev": 0.55, "notes_on_hse06": ["Here a carrier lies mainly on the film's atoms beyond the defect's first neighbours at charge +1, in a trap that the film has anyway or that the defect made."]}, {"charges": "0/−1", "above_valence_edge_in_hse06_ev": 5.04, "below_conduction_edge_in_hse06_ev": 0.62, "above_valence_edge_in_r2scan_ev": 4.2, "notes_on_hse06": ["Here a carrier lies mainly on the film's atoms beyond the defect's first neighbours at charge −1, in a trap that the film has anyway or that the defect made."]}], "states_in_hse06": [{"charge": "+1", "unpaired_electrons": 1, "carriers": "some trapped elsewhere in the film", "lowest_of_the_charges_tried_at_fermi_levels": "below 1.19 eV", "formation_energy_in_r2scan_ev": 1.33, "correction_included_in_hse06_ev": 0.0, "bonds_of_the_added_Al": "O at 1.75, O at 1.75, O at 1.78, O at 1.78 Å", "atoms_with_most_spin": [{"atom": "O43", "spin": 0.8, "from_the_added_atom_angstrom": 3.0, "bonds": "Sc at 2.25, Sc at 2.27, Sc at 2.36 Å"}, {"atom": "O45", "spin": 0.16, "from_the_added_atom_angstrom": 5.4, "bonds": "Sc at 2.00, Sc at 2.05, Sc at 2.12 Å"}], "other_minima": [{"uncorrected_energy_over_this_in_hse06_ev": 0.06, "unpaired_electrons": 1}, {"uncorrected_energy_over_this_in_hse06_ev": 0.65, "unpaired_electrons": 1, "carriers": "on or beside the defect"}], "unpaired_electrons_tried_in_either_method": [1], "starts": {"HSE06": 4, "r²SCAN": 10}, "largest_force_ev_per_angstrom": 0.013, "relaxed_positions_of_atoms_that_moved_over_0.15_angstrom": {"O7": [7.83, 6.44, 4.72], "O16": [0.77, 4.74, 5.32], "O17": [2.89, 8.38, 8.32], "O27": [2.31, 5.37, 3.13], "O32": [2.02, 9.37, 10.7], "O42": [1.48, 0.93, 0.85], "O43": [2.2, 7.89, 3.57], "O47": [5.3, 6.65, 5.31], "O49": [2.49, 6.49, 6.01], "O50": [10.32, 6.68, 4.01], "O56": [2.11, 6.68, 0.78], "O63": [3.29, 3.64, 4.61], "Sc72": [4.05, 7.67, 6.8], "Sc97": [0.82, 6.6, 2.3], "Sc98": [4.52, 8.27, 3.73], "Al105": [2.43, 5.13, 4.86]}}, {"charge": "0", "unpaired_electrons": 0, "lowest_of_the_charges_tried_at_fermi_levels": "above 1.19 eV and below 5.04 eV", "formation_energy_in_r2scan_ev": 1.88, "bonds_of_the_added_Al": "O at 1.83, O at 1.86, O at 1.87, O at 1.89, O at 2.01 Å", "other_minima": [{"uncorrected_energy_over_this_in_hse06_ev": 0.09, "unpaired_electrons": 0}], "unpaired_electrons_tried_in_either_method": [0], "starts": {"HSE06": 2, "r²SCAN": 9}, "largest_force_ev_per_angstrom": 0.015, "relaxed_positions_of_atoms_that_moved_over_0.15_angstrom": {"O8": [2.97, 3.91, 7.34], "O17": [2.92, 8.41, 8.39], "O27": [2.39, 5.27, 2.98], "O32": [1.91, 9.45, 10.69], "O47": [4.7, 6.42, 4.96], "O49": [2.44, 6.51, 6.27], "O63": [3.32, 3.9, 4.68], "Sc73": [6.49, 5.1, 6.72], "Sc81": [1.27, 5.15, 7.32], "Sc82": [2.43, 3.23, 2.95], "Al105": [2.97, 5.72, 4.66]}}, {"charge": "−1", "unpaired_electrons": 1, "carriers": "some trapped elsewhere in the film", "lowest_of_the_charges_tried_at_fermi_levels": "above 5.04 eV", "formation_energy_in_r2scan_ev": 6.09, "correction_included_in_hse06_ev": 0.18, "bonds_of_the_added_Al": "O at 1.83, O at 1.86, O at 1.87, O at 1.90, O at 2.01 Å", "atoms_with_most_spin": [{"atom": "Sc96", "spin": 0.45, "from_the_added_atom_angstrom": 5.7, "bonds": "O at 2.05, O at 2.12, O at 2.13, O at 2.14, O at 2.22 Å"}, {"atom": "Sc79", "spin": 0.24, "from_the_added_atom_angstrom": 6.3, "bonds": "O at 2.06, O at 2.11, O at 2.13, O at 2.18, O at 2.25, O at 2.26 Å"}], "other_minima": [{"uncorrected_energy_over_this_in_hse06_ev": 0.14, "unpaired_electrons": 1}], "unpaired_electrons_tried_in_either_method": [1], "starts": {"HSE06": 3, "r²SCAN": 11}, "largest_force_ev_per_angstrom": 0.036, "relaxed_positions_of_atoms_that_moved_over_0.15_angstrom": {"O8": [2.98, 3.92, 7.36], "O14": [5.32, 3.87, 2.31], "O32": [1.98, 9.42, 10.72], "O40": [8.04, 3.46, 1.24], "O41": [8.03, 8.85, 9.14], "O47": [4.67, 6.42, 4.95], "O49": [2.44, 6.52, 6.28], "O52": [7.72, 6.77, 10.35], "O56": [2.04, 6.78, 0.85], "O63": [3.31, 3.9, 4.71], "Sc65": [4.38, 2.96, 6.06], "Sc73": [6.52, 5.13, 6.72], "Sc79": [8.79, 5.33, 0.6], "Sc81": [1.28, 5.16, 7.32], "Sc82": [2.45, 3.21, 2.96], "Al105": [2.93, 5.72, 4.66]}}]}